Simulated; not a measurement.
{"title": "A matched pair for the selective deposition of Mo: MoO₂Cl₂, with SiMe₂(NMe₂)₂ as the inhibitor, on Mo(110) and on HfO₂", "precursor": "MoO₂Cl₂ [dichlorodioxomolybdenum]", "inhibitor": "SiMe₂(NMe₂)₂ [bis(dimethylamino)dimethylsilane]", "co-reactant": "H₂ [hydrogen]", "series": ["Selective deposition: MoO₂Cl₂ [dichlorodioxomolybdenum], after SiMe₂(NMe₂)₂ [bis(dimethylamino)dimethylsilane], on two surfaces. The first is each member in turn, and the second is amorphous HfO₂ with 6.7 OH per nm²", "Selective deposition: MoO₂Cl₂ [dichlorodioxomolybdenum], after each inhibitor, on two surfaces. The first is bare Mo(110), and the second is amorphous HfO₂ with 6.7 OH per nm²", "Selective deposition: MoO₂Cl₂ [dichlorodioxomolybdenum], after SiMe₂(NMe₂)₂ [bis(dimethylamino)dimethylsilane], on two surfaces. The first is bare Mo(110), and the second is each member in turn"], "method": "Plane-wave PAW DFT, on periodic slabs. Learned potentials quenched any glass and proposed the poses and paths, and r²SCAN+rVV10 refined the lowest, so it gives the structures, bond lengths and charges. The other functionals' energies are single points on those structures, with hybrids only where the slab has a gap. A lower pose or path may exist, and only a few sorts of first reaction were searched. On a layer those were up to three sorts at what is left of the surface, and one attack on the inhibitor.", "known_errors": "Such calculations failed our test of whether they predict a measured selectivity. A kinetic rule, which we fixed beforehand, turned their energies into a call of growth on one surface, on the other, or with no selectivity. It was right for 22 of 50 published cases (44%), where always saying “no selectivity” is right for 25. Of the 25 selective cases it got 6 and had 3 backwards, and it called 9 of the other 25 selective. Where all the functionals agreed it was right for 19 of 38. On 24 further cases it got 11, as does that same guess. This tests the slabs, the energies and that rule together, and says nothing of any one energy's accuracy. The simpler comparisons of rates that are given here weren't tested themselves, and neither they nor the methods' agreement should be read as a forecast of whether or where a film grows. Each surface is one small, ideal patch, which is taken to stay as it is. A rate is that of the most reactive site that was found, however scarce, so a face with few such sites can seem as reactive as one with many. Steps, grain boundaries, dirt, later reactions, the precursor's decomposition in the gas and the growth of nuclei are left out, so a ratio of first steps' rates isn't a film's selectivity. This method's transition states missed our check against measurements: r²SCAN+rVV10 put 18 of 19, mostly of small molecules on silicon and metals, lower against the gas than experiments do, and was off by 0.38 eV on average (76% of their mean size, or 3.7 decades in a rate at 250 °C), and rev-vdW-DF2 by 0.30 eV (59%). A second check judged r²SCAN+rVV10's mean errors by pass marks that we fixed beforehand. Its measurements are mostly of small molecules, and its desorptions mostly of weakly bound ones, near 200 K. The 55 free-energy barriers to desorption from metals were 22% off, mostly too high, which passes, but is no better than guessing one value for all (rev-vdW-DF2 was 30% off, mostly too low, and misses). Without Au and Ag r²SCAN+rVV10's error is 32%, which would miss. The 31 on bare oxides and graphite were 18% off, which passes (rev-vdW-DF2 was 29% off, and misses). The 20 prefactors of desorption were 1.5 decades off, mostly too high, which only just passes, but is no better than guessing one value for all. The 16 free-energy barriers to a first reaction on metals were 26% off, mostly too low, which misses (rev-vdW-DF2 was 26% off, mostly too low, and misses). The 14 free-energy barriers to a layer's decomposition on metals were 51% off, mostly too high, which misses, and is no better than guessing one value for all (rev-vdW-DF2 was 50% off, and misses). The worst was four times too high, in a perfect layer that left its fragments no free site, and 3 more layers gave no value. The 10 chances that a precursor reacts at a collision were 4.2 decades off, too high in 8, which misses, and is no better than guessing one value for all (rev-vdW-DF2 was 4.0 decades off, too high in 8, and misses). About half of those references are our estimates from the dose that saturates a face, whereas the calculation is for its best site. The 12 chances that H₂ or CH₄ reacts at a collision with a metal were 1.6 decades off, too high in 12, which passes (rev-vdW-DF2 was 1.0 decades off, too high in 10, and passes). The 43 full layers' densities were 27% off, which misses. On metals the outcome was right for 42 of 43 molecules that react on heating, and 18 of 27 that leave whole, which misses. Another 5 of its slowest cases hadn't ended. No rate was checked for a precursor of Mo, Ru or Hf, on a native oxide, or for any precursor on a layer.", "definitions": "Energies are electronic ones, in eV, with no zero-point term. A binding energy, a top and a reaction energy count from the surface and the molecule apart, and are negative where they lie lower. A reaction's top is its highest saddle, or what stands in for one, and its products may lie higher still. Its barrier is that top above the whole molecule's bound state, as it's given. No barrier was searched between that state and the gas or a path's start, so the desorption barrier is taken as the binding's size. A reaction's values are those of the site where its path was followed, and its product may lie lower at another. A table of the fastest reaction's rates takes each method's own fastest at each temperature. But on a layer each reaction's way in from the gas was followed too, and gives the top where it's the harder step. A layer's loss counts from the intact layer, with any co-reactant apart. It's that of one of the better-held molecules, so a weaker one may go sooner, and the last ones later. A method that has no value for it is given r²SCAN+rVV10's in the fates. Those and the uptakes are a freshly dosed layer's, before any co-reactant. A star marks what is bound to the surface, and ·H a molecule or ligand that has taken up a hydrogen.", "rates": {"about": "Rates are by transition-state theory, from each named method's energies on r²SCAN+rVV10's structures, with a value for each temperature. The spread is the range of the methods' logarithms. rev-vdW-DF2 and optB88-vdW are close kin, so their agreement shows little. Gases are ideal, with their translation, rigid rotation, symmetry number and spin. Calculated vibrations are r²SCAN+rVV10's harmonic ones, of the whole molecule and of the surface's light atoms that it engages. A small imaginary one counts as real, and any under 50 cm⁻¹ is raised to that. Vibrations from the clean face are r²SCAN+rVV10's harmonic ones for the same sort of state without the inhibitor, so they leave out any entropy that crowding takes. Estimated vibrations come from a rule of ours, which turns a gas's rigid motions into soft vibrations and is fitted to calculated ones, so their prefactors are only typical ones. On 919 calculated states, most of them outside that fit, it misses the free energy's thermal part by 12% on average (about 13-fold in a rate at 280 °C), and by far more with bulky ligands, so it's shifted to match a like calculated state where there is one. Every site is taken to cover 0.2 nm², to match the calculated one, to ignore its neighbours and to trap each molecule that strikes it while it's empty. Desorption follows from that by detailed balance. “At once” marks a constant over kT/h, about 10¹³ s⁻¹, where this theory fails and no spread is given. A reaction's rate is how fast an unreacted site is converted for good, if that were its only reaction. A product can fall back until its by-product leaves, or until a further step uses it up, which is assumed to take a second. Only the time that a site spends unreacted is counted, so a rate can exceed that step's. A reaction with no barrier, whose product lies below the bound molecule, is taken straight from the gas, with no wait as that molecule, so its rate is an upper limit. A layer's group that leaves as a molecule counts as lost only once it's in the gas. An H atom that splits off an arriving molecule on a metal is assumed not to return. The rate includes the wait for a molecule, so it can't exceed the collisions, and methods that all reach that limit may still differ on the barrier. Tunnelling, other conformers and a weakly bound molecule's free gliding are left out, so the spread isn't the whole error. These are single steps on an ideal face, and not rates of growth.", "celsius": [250, 400, 550], "pressures_Pa": {"precursor": 10, "inhibitor": 100, "co-reactant": 100}}, "surfaces": {"Mo(110)": {"is": "bare Mo(110)", "work_function_eV": {"r²SCAN+rVV10": 4.74}}, "HfO₂": {"is": "amorphous HfO₂ with 6.7 OH per nm²", "note": "This is one patch of 1.2 nm² of one glass, whose sites differ from each other and from other patches'.", "slab's_band_edges_from_the_vacuum_eV": {"r²SCAN+rVV10": {"highest_filled": -5.69, "lowest_empty": -1.4}, "HSE06-D3(BJ)": {"highest_filled": -6.39, "lowest_empty": -1.07}}}}, "precursor_on_the_clean_surfaces": {"Mo(110)": {"cell": "1.12 nm², 64 atoms before the gas, 3×3 k-points and 540 eV", "doubts": ["Some of these results are doubtful; see the notes after them."], "whole_molecule": {"held_by": "4 bonds between its Mo and the face's Mo, 4 bonds between its O and the face's Mo and 5 bonds between its Cl and the face's Mo", "shortest_distances_Å": {"its Mo to the face's Mo": 2.39, "its O to the face's Mo": 1.91, "its Cl to the face's Mo": 2.51}, "its_most_stretched_bond": "Mo–Cl, by 27%", "bader_charge_of_the_bound_molecule_e": -2.42, "binding_energy_eV": {"r²SCAN+rVV10": -5.06, "rev-vdW-DF2": -4.54, "optB88-vdW": -4.52, "spread": "0.54 eV (11%)"}, "vibrations": "calculated", "desorption": {"log10_prefactor_per_second_at_400_C": 17.6, "log10_rate_constant_per_second": {"r²SCAN+rVV10": [-30.1, -19.5, -12.7], "rev-vdW-DF2": [-25.1, -15.5, -9.5], "optB88-vdW": [-24.9, -15.4, -9.4], "spread": [5.2, 4.1, 3.3]}}}, "fastest_reaction_by_r²SCAN+rVV10_at_400_C": {"equation": "MoO₂Cl₂ → MoO₂Cl* + Cl*", "doubts": ["Some of these results are doubtful; see the notes after them."], "sort": "scission of its Mo–Cl bond", "bader_charge_of_the_gas's_atoms_at_its_end_e": -2.71, "reaction_energy_eV": {"r²SCAN+rVV10": -5.98, "rev-vdW-DF2": -5.35, "optB88-vdW": -5.3, "spread": "0.68 eV (11%)"}, "vibrations": "calculated", "notes_on_the_results": {"doubts": ["No barrier was found on the path to its product, so its rate is an upper limit.", "Its reaction energy is that of a lower form of the product, to which no way was calculated."]}}, "other_reactions": [{"equation": "MoO₂Cl₂ → MoOCl* + O* + Cl*, in which further bonds part too", "doubts": ["Some of these results are doubtful; see the notes after them."], "r²SCAN+rVV10": {"reaction_energy_eV": -6.15}, "notes_on_the_results": {"doubts": ["Another proposed path, which might be lower, came to nothing in DFT.", "One of its bonds parts where no saddle was located, so its saddle is that of another stage.", "Bonds other than its own changed too, and the energies include that."]}}], "notes_on_the_results": {"doubts": ["The bound molecule has a bond far longer than in the gas (Mo–Cl, by 27%), so it's only loosely called whole.", "The single point of the bound molecule has a force of 0.18 eV/Å, where the run that made its structure had 0.02. That run had no spin, and the single point has moments."]}}, "HfO₂": {"cell": "1.19 nm², 105 atoms before the gas, 1×1 k-points and 540 eV", "doubts": ["Some of these results are doubtful; see the notes after them."], "whole_molecule": {"held_by": "2 bonds between its Mo and the face's O, 1 bond between its O and the face's Hf, 1 hydrogen bond between its Cl and the face's H and 1 hydrogen bond between its O and the face's H", "shortest_distances_Å": {"its Mo to the face's O": 2.07, "its O to the face's Hf": 2.21, "its Cl to the face's H": 2.14}, "its_most_stretched_bond": "Mo–Cl, by 9%", "bader_charge_of_the_bound_molecule_e": -0.22, "binding_energy_eV": {"r²SCAN+rVV10": -1.92, "rev-vdW-DF2": -1.5, "optB88-vdW": -1.7, "HSE06-D3(BJ)": -1.88, "ωB97M-V": -1.86, "spread": "0.42 eV (22%)"}, "vibrations": "calculated", "desorption": {"log10_prefactor_per_second_at_400_C": 18.1, "log10_rate_constant_per_second": {"r²SCAN+rVV10": [0.8, 4.7, 7.1], "rev-vdW-DF2": [4.8, 7.8, 9.7], "optB88-vdW": [3.0, 6.4, 8.5], "HSE06-D3(BJ)": [1.3, 5.0, 7.4], "ωB97M-V": [1.4, 5.1, 7.5], "spread": [4.0, 3.1, 2.6]}}}, "fastest_reaction_by_r²SCAN+rVV10_at_400_C": {"equation": "O–H* + MoO₂Cl₂ → O–MoO₂Cl* + HCl", "doubts": ["Some of these results are doubtful; see the notes after them."], "sort": "exchange of its Cl with the face's O–H", "lengths_at_its_top_Å": {"O–H, parting": 1.37, "H–Cl, forming": 1.44, "Mo–O, forming": 1.89}, "reaction_energy_with_the_by_product_in_the_gas_eV": {"r²SCAN+rVV10": -1.02, "rev-vdW-DF2": -0.77, "optB88-vdW": -0.89, "HSE06-D3(BJ)": -1.1, "ωB97M-V": -1.01, "spread": "0.33 eV (32%)"}, "the_same_with_the_product_settled_to_a_lower_form_which_the_rates_do_not_use_eV": {"r²SCAN+rVV10": -1.22, "rev-vdW-DF2": -0.93, "optB88-vdW": -1.05, "HSE06-D3(BJ)": -1.31, "ωB97M-V": -1.21, "spread": "0.38 eV (31%)"}, "desorption_barrier_of_the_by_product_eV": {"r²SCAN+rVV10": 0.36, "rev-vdW-DF2": 0.33, "optB88-vdW": 0.36, "HSE06-D3(BJ)": 0.38, "ωB97M-V": 0.28, "spread": "0.10 eV (28%)"}, "vibrations": "calculated", "log10_prefactor_per_second_at_400_C": 12.4, "notes_on_the_results": {"doubts": ["An approximate top stands in for its transition state, so its rate is rough.", "Its top is a saddle that a separate search of ours found, and wasn't converged again here."]}}, "other_reactions": [{"equation": "MoO₂Cl₂ → MoO₂Cl* + Cl*", "doubts": ["Some of these results are doubtful; see the notes after them."], "r²SCAN+rVV10": {"reaction_energy_eV": -1.87}, "notes_on_the_results": {"doubts": ["At 400 °C its product mostly falls back.", "One of its bonds parts where no saddle was located, so its saddle is that of another stage.", "Its saddle is very loose, or another motion's."]}}, {"equation": "O–H* + MoO₂Cl₂ → O–MoOCl₂(OH)*", "doubts": ["Some of these results are doubtful; see the notes after them."], "r²SCAN+rVV10": {"reaction_energy_eV": -1.96}, "notes_on_the_results": {"doubts": ["At 400 °C its product mostly falls back.", "Its reaction energy is that of a lower form of the product, to which no way was calculated."]}}], "notes_on_the_results": {"doubts": ["D3's coefficients for Mo switch near these structures, by a step of about 0.09 eV for each such atom, so HSE06-D3(BJ)'s values are less sure."]}}}, "inhibitor_on_the_clean_surfaces": {"Mo(110)": {"cell": "1.12 nm², 64 atoms before the gas, 3×3 k-points and 510 eV", "doubts": ["Some of these results are doubtful; see the notes after them."], "whole_molecule": {"held_by": "2 bonds between its N and the face's Mo, 2 bonds between its Si and the face's Mo and 2 bonds between its C and the face's Mo", "shortest_distances_Å": {"its N to the face's Mo": 2.25, "its Si to the face's Mo": 2.76, "its C to the face's Mo": 2.63}, "its_most_stretched_bond": "Si–N, by 16%", "bader_charge_of_the_bound_molecule_e": -0.75, "binding_energy_eV": {"r²SCAN+rVV10": -1.84, "rev-vdW-DF2": -1.55, "optB88-vdW": -1.46, "spread": "0.38 eV (21%)"}, "vibrations": "calculated", "desorption": {"log10_prefactor_per_second_at_400_C": 21.1, "log10_rate_constant_per_second": {"r²SCAN+rVV10": [3.5, 7.4, 9.9], "rev-vdW-DF2": [6.2, 9.6, 11.7], "optB88-vdW": [7.1, 10.3, 12.2], "spread": [3.6, 2.9, 2.3]}}}, "fastest_reaction_by_r²SCAN+rVV10_at_400_C": {"equation": "SiMe₂(NMe₂)₂ → C₆H₁₇N₂Si* + H*, by C–H scission", "doubts": ["Some of these results are doubtful; see the notes after them."], "sort": "scission of one of its C–H bonds", "lengths_at_its_top_Å": {"C–H, parting": 1.44}, "bader_charge_of_the_gas's_atoms_at_its_end_e": -1.15, "reaction_energy_eV": {"r²SCAN+rVV10": -2.79, "rev-vdW-DF2": -2.43, "optB88-vdW": -2.37, "spread": "0.42 eV (15%)"}, "vibrations": "calculated and estimated", "log10_prefactor_per_second_at_400_C": 13.3, "notes_on_the_results": {"doubts": ["Its reaction energy is that of a lower form of the product, to which no way was calculated."]}}, "other_reactions": [{"equation": "SiMe₂(NMe₂)₂ → SiMe₂(NMe₂)* + NMe₂*", "doubts": ["Some of these results are doubtful; see the notes after them."], "r²SCAN+rVV10": {"reaction_energy_eV": -2.49}, "notes_on_the_results": {"doubts": ["At 400 °C its product mostly falls back.", "On its path the molecule comes near its periodic image, so the values include that contact."]}}], "notes_on_the_results": {"doubts": ["The bound molecule comes within 3.0 Å of its periodic image, so its energy includes that contact."]}}, "HfO₂": {"cell": "1.19 nm², 105 atoms before the gas, 1×1 k-points and 540 eV", "whole_molecule": {"held_by": "1 bond between its N and the face's Hf", "shortest_distances_Å": {"its N to the face's Hf": 2.64}, "its_most_stretched_bond": "Si–N, by 5%", "bader_charge_of_the_bound_molecule_e": 0.03, "binding_energy_eV": {"r²SCAN+rVV10": -1.23, "rev-vdW-DF2": -0.95, "optB88-vdW": -1.27, "HSE06-D3(BJ)": -1.35, "ωB97M-V": -1.39, "spread": "0.44 eV (36%)"}, "vibrations": "calculated", "desorption": {"log10_prefactor_per_second_at_400_C": 19.6, "log10_rate_constant_per_second": {"r²SCAN+rVV10": [9.3, 11.6, 13.1], "rev-vdW-DF2": [12.0, "at once", "at once"], "optB88-vdW": [9.0, 11.4, 12.9], "HSE06-D3(BJ)": [8.1, 10.7, 12.3], "ωB97M-V": [7.8, 10.5, 12.1], "spread": [4.2, null, null]}}}, "fastest_reaction_by_r²SCAN+rVV10_at_400_C": {"equation": "O–H* + SiMe₂(NMe₂)₂ → O–SiMe₂(NMe₂)* + HNMe₂", "sort": "exchange of its NMe₂ with the face's O–H", "lengths_at_its_top_Å": {"O–H, parting": 1.02, "H–N, forming": 1.61, "Si–O, forming": 2.42}, "reaction_energy_with_the_by_product_in_the_gas_eV": {"r²SCAN+rVV10": -1.39, "rev-vdW-DF2": -1.27, "optB88-vdW": -1.4, "HSE06-D3(BJ)": -1.47, "ωB97M-V": -1.35, "spread": "0.20 eV (14%)"}, "desorption_barrier_of_the_by_product_eV": {"r²SCAN+rVV10": 0.76, "rev-vdW-DF2": 0.74, "optB88-vdW": 0.87, "HSE06-D3(BJ)": 0.85, "ωB97M-V": 0.75, "spread": "0.13 eV (17%)"}, "vibrations": "calculated", "log10_prefactor_per_second_at_400_C": 10.9}, "other_reactions": [{"equation": "SiMe₂(NMe₂)₂ → SiMe₂(NMe₂)* + NMe₂*", "doubts": ["Some of these results are doubtful; see the notes after them."], "r²SCAN+rVV10": {"reaction_energy_eV": -0.83}, "notes_on_the_results": {"doubts": ["At 400 °C its product mostly falls back.", "Its reaction energy is that of a lower form of the product, to which no way was calculated."]}}]}}, "inhibitor_layers": {"Mo(110)": {"form": "a layer of SiC₆H₁₇N₂ from SiMe₂(NMe₂)₂, held by C–Mo and N–Mo bonds (SiMe₂(NMe₂)₂ → SiC₆H₁₇N₂* + ½ H₂)", "doubts": ["Some of these results are doubtful; see the notes after them."], "molecules_in_the_cell": 3, "molecules_per_nm2": 2.0, "height_Å": 5.6, "bonds_to_the_face": {"C–Mo": {"for_each_molecule": 2.3, "mean_Å": 2.39}, "N–Mo": {"for_each_molecule": 1.7, "mean_Å": 2.5}}, "share_of_the_face_hidden_from_above": 0.94, "widest_opening_from_above_Å": 1.3, "widest_opening_with_one_missing_Å": 5.2, "energy_of_adding_the_first_eV": {"r²SCAN+rVV10": -2.08, "rev-vdW-DF2": -1.85, "optB88-vdW": -1.8, "spread": "0.28 eV (13%)"}, "loss_by_heat": {"equation": "C₆H₁₇N₂Si* → CH₂* + C₅H₁₅N₂Si*", "doubts": ["Only the scission of one of each molecule's Si–C bonds was searched. Its other bonds may part far sooner.", "Some of these results are doubtful; see the notes after them."], "reaction_energy_eV": {"r²SCAN+rVV10": -0.36, "rev-vdW-DF2": -0.3, "optB88-vdW": -0.18, "spread": "0.18 eV (50%)"}, "vibrations": "calculated and estimated", "log10_rate_of_crossing_its_top_per_molecule_per_second": {"r²SCAN+rVV10": [10.7, 11.2, 11.5], "rev-vdW-DF2": [11.1, 11.5, 11.7], "optB88-vdW": [10.3, 10.9, 11.2], "spread": [0.8, 0.6, 0.5]}, "notes_on_the_results": {"doubts": ["By r²SCAN+rVV10 at 400 °C its product mostly falls back, so its rate of crossing is an upper limit on its decomposing by this path.", "In C₆H₁₇N₂Si* → CH₂* + C₅H₁₅N₂Si* nothing was followed to the gas. Its products lie where the path ended, which may be far above their lowest places. So the molecule may decompose nearly as fast as it crosses that top."]}}, "notes_on_the_results": {"doubts": ["The program warned of the cell with 4 molecules (density in vacuum)."]}}, "HfO₂": {"form": "a layer of SiC₄H₁₂N from SiMe₂(NMe₂)₂, held by Si–O bonds, in place of some of the face's H (SiMe₂(NMe₂)₂ + H* → SiC₄H₁₂N* + C₂H₇N)", "molecules_in_the_cell": 2, "molecules_per_nm2": 1.7, "height_Å": 3.8, "bonds_to_the_face": {"Si–O": {"for_each_molecule": 1.0, "mean_Å": 1.63}}, "hydrogen_bonds": {"the face's O–H to its N": {"for_each_molecule": 1.0, "mean_Å": 1.73}}, "share_of_the_face_hidden_from_above": 0.65, "widest_opening_from_above_Å": 3.9, "widest_opening_with_one_missing_Å": 8.4, "face's_protons_left_in_the_cell": {"O–H": 6}, "energy_of_adding_the_first_eV": {"r²SCAN+rVV10": -1.39, "rev-vdW-DF2": -1.26, "optB88-vdW": -1.4, "HSE06-D3(BJ)": -1.47, "ωB97M-V": -1.35, "spread": "0.21 eV (15%)"}, "loss_by_heat": {"equation": "C₄H₁₂NOSi* + H* → C₄H₁₃NOSi", "note": "In r²SCAN+rVV10 its top is crossed far faster than this, and the rate is set by the escape of what leaves.", "reaction_energy_with_the_by_product_adsorbed_eV": {"r²SCAN+rVV10": 0.96, "rev-vdW-DF2": 1.02, "optB88-vdW": 0.99, "HSE06-D3(BJ)": 0.99, "ωB97M-V": 0.86, "spread": "0.16 eV (17%)"}, "reaction_energy_with_the_by_product_in_the_gas_eV": {"r²SCAN+rVV10": 2.64, "rev-vdW-DF2": 2.44, "optB88-vdW": 2.71, "HSE06-D3(BJ)": 2.67, "ωB97M-V": 2.68, "spread": "0.27 eV (10%)"}, "vibrations": "calculated", "log10_rate_per_molecule_per_second": {"r²SCAN+rVV10": [-5.6, -0.2, 3.3], "rev-vdW-DF2": [-3.6, 1.4, 4.4], "optB88-vdW": [-6.2, -0.6, 2.9], "HSE06-D3(BJ)": [-5.9, -0.3, 3.1], "ωB97M-V": [-6.0, -0.4, 3.1], "spread": [2.6, 2.0, 1.5]}}, "loss_by_H₂": {"equation": "C₄H₁₂NOSi* + H₂ → C₄H₁₃NOSi + H*", "reaction_energy_with_the_by_product_in_the_gas_eV": {"r²SCAN+rVV10": 2.49, "rev-vdW-DF2": 2.38, "optB88-vdW": 2.64, "HSE06-D3(BJ)": 2.46, "ωB97M-V": 2.4, "spread": "0.26 eV (10%)"}, "vibrations": "calculated", "log10_rate_per_molecule_per_second": {"r²SCAN+rVV10": [-14.7, -9.4, -6.4], "rev-vdW-DF2": [-13.7, -8.7, -6.2], "optB88-vdW": [-16.2, -10.5, -7.0], "HSE06-D3(BJ)": [-14.4, -9.1, -6.0], "ωB97M-V": [-13.8, -8.9, -6.4], "spread": [2.5, 1.8, 1.0]}}}}, "precursor_on_a_full_layer": {"Mo(110)": {"note": "These take the layer as given, though r²SCAN+rVV10 doesn't show it to stay at 250 or 400 or 550 °C.", "cell": "1.54 nm², with 166 atoms in the slab and its layer, 2×2 k-points and a cutoff of 540 eV", "doubts": ["Some of these results are doubtful; see the notes after them."], "not_searched": ["No further reaction was searched, since in the learned potential the precursor reacts freely with the face itself."], "whole_molecule": {"held_by": "the charge that it has traded with the surface, with no bond or hydrogen bond, going by distances", "shortest_distances_Å": {"its Mo to an inhibitor's H": 2.86}, "height_of_its_Mo_above_the_undisturbed_layer's_highest_heavy_atom_Å": 0.4, "bader_charge_of_the_bound_molecule_e": -0.83, "binding_energy_eV": {"r²SCAN+rVV10": -1.45, "rev-vdW-DF2": -1.16, "optB88-vdW": -1.39, "spread": "0.29 eV (20%)"}, "vibrations": "estimated", "desorption": {"log10_prefactor_per_second_at_400_C": 16.4, "log10_rate_constant_per_second": {"r²SCAN+rVV10": [3.8, 6.7, 8.4], "rev-vdW-DF2": [6.6, 8.8, 10.2], "optB88-vdW": [4.4, 7.1, 8.8], "spread": [2.8, 2.1, 1.8]}}}, "notes_on_the_results": {"doubts": ["The bound precursor is partly or wholly an ion, with no bond to the face or the layer. Such ions repel, so this binding holds only for about one to a cell, and doesn't show that they would fill the sites. No hybrid checked that transfer of charge, which semilocal functionals tend to overstate."]}}, "HfO₂": {"note": "These take the layer as given, though r²SCAN+rVV10 doesn't show it to stay at 550 °C.", "cell": "1.19 nm², with 139 atoms in the slab and its layer, 1×1 k-points and a cutoff of 540 eV", "doubts": ["Some of these results are doubtful; see the notes after them."], "not_searched": ["The clean face's reaction O–H* + MoO₂Cl₂ → O–MoOCl₂(OH)* wasn't searched here."], "whole_molecule": {"held_by": "bonding of its Mo to the face's O, bonding of its O to the face's Hf and bonding of its Cl to the face's Hf", "shortest_distances_Å": {"its Mo to the face's O": 2.05, "its O to the face's Hf": 2.22}, "height_of_its_Mo_above_the_undisturbed_layer's_highest_heavy_atom_Å": -3.1, "bader_charge_of_the_bound_molecule_e": -0.25, "binding_energy_eV": {"r²SCAN+rVV10": -1.68, "rev-vdW-DF2": -1.36, "optB88-vdW": -1.65, "HSE06-D3(BJ)": -1.73, "spread": "0.37 eV (22%)"}, "vibrations": "estimated", "desorption": {"log10_prefactor_per_second_at_400_C": 18.8, "log10_rate_constant_per_second": {"r²SCAN+rVV10": [2.7, 6.3, 8.6], "rev-vdW-DF2": [5.8, 8.7, 10.6], "optB88-vdW": [3.0, 6.6, 8.8], "HSE06-D3(BJ)": [2.2, 6.0, 8.3], "spread": [3.6, 2.7, 2.3]}}}, "other_reactions": [{"equation": "MoO₂Cl₂ → MoO₂Cl* + Cl*", "doubts": ["Some of these results are doubtful; see the notes after them."], "notes_on_the_results": {"doubts": ["Its top is a constrained structure, and no saddle.", "At 400 °C its product mostly falls back.", "No top was located before its product, and none is given. A constrained structure beyond that product stands in for one in its rates, which would be about the same without it.", "Other bonds changed too, or an inhibitor was pushed up, and the energies include that."]}}, {"equation": "O–[C₄H₁₂NSi]* + MoO₂Cl₂ → O–MoOCl₂(O[C₄H₁₂NSi])*, where the inhibitor's group is in square brackets", "doubts": ["Some of these results are doubtful; see the notes after them."], "notes_on_the_results": {"doubts": ["Its saddle wasn't followed down to the reactants and the products."]}}], "notes_on_the_results": {"doubts": ["Other bonds changed too, or an inhibitor was pushed up, and the energies include that.", "D3's coefficients for Mo switch near these structures, by a step of about 0.13 eV for each such atom, so HSE06-D3(BJ)'s values are less sure."]}}}, "precursor_on_a_layer_with_one_molecule_missing": {"Mo(110)": {"note": "These take the layer as given, though r²SCAN+rVV10 doesn't show it to stay at 250 or 400 or 550 °C.", "cell": "1.54 nm², with 140 atoms in the slab and its layer, 2×2 k-points and a cutoff of 540 eV", "not_searched": ["No further reaction was searched, since in the learned potential the precursor reacts freely with the face itself."], "whole_molecule": "No adsorbed state in which it stays whole is given.", "fastest_reaction_by_r²SCAN+rVV10_at_400_C": {"equation": "MoO₂Cl₂ → MoO₂Cl* + Cl*", "doubts": ["Some of these results are doubtful; see the notes after them."], "sort": "scission of its Mo–Cl bond", "vibrations": "from the clean face", "notes_on_the_results": {"doubts": ["No barrier was found on the path to its product, so its rate is an upper limit.", "That nothing hinders its way from the gas is the learned potential's finding alone."]}}, "other_reactions": [{"equation": "MoO₂Cl₂ → its products* (Mo–Cl parted)", "doubts": ["Some of these results are doubtful; see the notes after them."], "notes_on_the_results": {"doubts": ["No barrier was found.", "That nothing hinders its way from the gas is the learned potential's finding alone."]}}], "notes_on_the_results": {"doubts": ["No sound bound state of the whole precursor was found, but a pose reacted as DFT relaxed it."]}}, "HfO₂": {"note": "These take the layer as given, though r²SCAN+rVV10 doesn't show it to stay at 550 °C.", "cell": "1.19 nm², with 122 atoms in the slab and its layer, 1×1 k-points and a cutoff of 540 eV", "doubts": ["Some of these results are doubtful; see the notes after them."], "not_searched": ["The clean face's reaction O–H* + MoO₂Cl₂ → O–MoOCl₂(OH)* wasn't searched here."], "whole_molecule": {"held_by": "bonding of its Mo to the face's O, bonding of its O to the face's Hf and bonding of its Cl to the face's Hf", "shortest_distances_Å": {"its Mo to the face's O": 2.06, "its O to the face's Hf": 2.21}, "height_of_its_Mo_above_the_undisturbed_layer's_highest_heavy_atom_Å": -3.0, "bader_charge_of_the_bound_molecule_e": -0.25, "binding_energy_eV": {"r²SCAN+rVV10": -1.54, "rev-vdW-DF2": -1.25, "optB88-vdW": -1.5, "HSE06-D3(BJ)": -1.58, "spread": "0.33 eV (21%)"}, "vibrations": "estimated", "desorption": {"log10_prefactor_per_second_at_400_C": 18.8, "log10_rate_constant_per_second": {"r²SCAN+rVV10": [4.1, 7.4, 9.5], "rev-vdW-DF2": [6.8, 9.5, 11.2], "optB88-vdW": [4.4, 7.7, 9.7], "HSE06-D3(BJ)": [3.7, 7.1, 9.2], "spread": [3.1, 2.4, 2.0]}}}, "other_reactions": [{"equation": "MoO₂Cl₂ → MoO₂Cl* + Cl*", "doubts": ["Some of these results are doubtful; see the notes after them."], "notes_on_the_results": {"doubts": ["Its top is a constrained structure, and no saddle.", "At 400 °C its product mostly falls back.", "No top was located before its product, and none is given. A constrained structure beyond that product stands in for one in its rates, which would be about the same without it."]}}, {"equation": "O–[C₄H₁₂NSi]* + MoO₂Cl₂ → O–MoO₂Cl* + [C₄H₁₂NSi]Cl, where the inhibitor's group is in square brackets", "r²SCAN+rVV10": {"reaction_energy_with_the_by_product_in_the_gas_eV": 0.17}}], "notes_on_the_results": {"doubts": ["Other bonds changed too, or an inhibitor was pushed up, and the energies include that.", "D3's coefficients for Mo switch near these structures, by a step of about 0.12 eV for each such atom, so HSE06-D3(BJ)'s values are less sure."]}}}, "comparison": {"about": "These are calculated steps on ideal slabs, and no forecast of whether or where a film grows, even where the methods agree. A rule that we built on such steps called 22 of 50 published cases of selective deposition rightly (44%), where always saying “no selectivity” gets 25. What follows comes from the same states as the rates above. The precursor's uptake is how often an empty site gains it for at least a second. Where the bound molecule stays that long, every collision is assumed to count, less any that a calculated saddle before that state turns back. Otherwise it's the collisions times the chance of its likeliest reaction that leaves its central atom there. It has a range where a product can fall back or carry that atom off, or where the whole molecule, if it ignored its neighbours, would fill most sites but leaves within a second, as the further step that uses that state up takes a second or no time. Where r²SCAN+rVV10 has a by-product leave within that second, its calculated exit is the further step, and gives no range. By our own criterion the inhibitor stays where a lone molecule takes the layer's form within 100 s at 100 Pa, and then can't return to the gas within a second. A form that loses an H to a metal, or an acidic one to a bare metallic nitride's N or a metal's adsorbed O (whose hop to the metal is assumed), stays instead unless it's over 0.2 eV uphill in free energy, with that H adsorbed or gone as H₂ at 0.1 Pa, and always where we lack the H's energy. The layer is then taken to be complete, unless heat removes one of its molecules, or takes one over the top of a scission on a metal (other than a β hydrogen's), within a second, which may only thin it, and the precursor then has no rate. Nor has it where a form that wouldn't last crosses such a top, or loses one of two fragments other than H, sooner than it returns to the gas. Otherwise, where no form stays the surface is taken to be clean, though a few molecules may still break there, and where only another form does, whose layer wasn't calculated, the precursor has no rate. A layer is full by our own cut-off on what a further molecule gains, and a missing molecule's site is as it was before the inhibitor came. Further bonds, cross-links and reactions of a molecule's leftover ligands are left out, and only a few sorts of loss were searched. A form that has given off a by-product is assumed not to return, though on a hydroxylated oxide it might, by taking a neighbouring OH's proton.", "the_inhibitor's_fate": {"Mo(110)": {"note": "These leave out a possible way of decomposing, which wasn't searched.", "r²SCAN+rVV10": ["thins or decomposes", "thins or decomposes", "thins or decomposes"], "rev-vdW-DF2": ["thins or decomposes", "thins or decomposes", "thins or decomposes"], "optB88-vdW": ["thins or decomposes", "thins or decomposes", "thins or decomposes"]}, "HfO₂": {"r²SCAN+rVV10": ["stays", "stays", "thins or decomposes"], "rev-vdW-DF2": ["stays", "thins or decomposes", "thins or decomposes"], "optB88-vdW": ["stays", "stays", "thins or decomposes"], "HSE06-D3(BJ)": ["stays", "stays", "thins or decomposes"], "ωB97M-V": ["stays", "stays", "thins or decomposes"]}}, "log10_of_the_precursor's_uptake_on_Mo(110)_over_that_on_HfO₂": {"without the inhibitor": {"r²SCAN+rVV10": [0.0, 0.0, 0.0], "rev-vdW-DF2": [0.0, 0.0, 0.1], "optB88-vdW": [0.0, 0.0, 0.0], "spread": [0.0, 0.0, 0.1]}}, "at_400_C": {"the inhibitor": "By r²SCAN+rVV10, on Mo(110) the inhibitor thins or decomposes, and on HfO₂ it stays. On Mo(110) heat breaks up a better-held molecule of the layer in very roughly 10^-11 s (C₆H₁₇N₂Si* → CH₂* + C₅H₁₅N₂Si*, -0.4 eV), though its fragments may rejoin. What that leaves can differ from the calculated gap. On HfO₂ heat removes a better-held molecule of the layer in about 10^0 s (C₄H₁₂NOSi* + H* → C₄H₁₃NOSi, +2.6 eV). What that leaves can differ from the calculated gap. On HfO₂ one more molecule would still lower the free energy, by about 0.7 eV, so a real layer may be denser, and may block better. On HfO₂ each of its molecules keeps a reactive group on its Si, whose further reactions are left out. By rev-vdW-DF2, on HfO₂ it thins or decomposes.", "without the inhibitor": "By r²SCAN+rVV10, on Mo(110) the precursor binds by 5.1 eV and stays, and is assumed to be taken up at every collision, which is an upper limit, as any barrier on its way in is left out. On Mo(110) its bound state already has a bond far longer than in the gas, and so is partly reacted. On HfO₂ the precursor is taken up by reacting (O–H* + MoO₂Cl₂ → O–MoO₂Cl* + HCl), at very roughly 10^4 s⁻¹. On HfO₂ the top is approximate, so the rate is rough. Its calculated uptake is within tenfold on the two by all 3 methods. It's over 1 s⁻¹ on both by all 3 methods."}}}